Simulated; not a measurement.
{"formula": "YRhIn2", "space_group": "Cmcm", "property": "relaxed structure and formation energy", "method": {"name": "r²SCAN", "program": "dft", "known_error": "On alloys and other crystals with few anions or none in our tests, it missed measured formation enthalpies by 0.05 eV per atom and volumes by 1.5% on average. Its competing phases and elements may have used one too. Put on one zero, their energies agreed within 0.13 meV per atom in nine of ten, but about one magnetic run in fifty ended in another state."}, "notes": ["A learned potential took the relaxation's first steps, and DFT finished it. No distortion of lower symmetry was looked for, except any that an order of spins or orbitals brings, so the crystal may be unstable against one.", "The hull is built from a list of measured and predicted phases of these elements, in the same method. Most of those were relaxed by a learned potential and then loosely by DFT, which in a few left the potential's cell as it was.", "In our tests the cohesive energies of 22 transition metals missed by 0.4 eV per atom on average, and a compound carries its elements' errors in proportion.", "The states at the Fermi level are averaged over about 0.1 eV.", "The formation energy is relative to hcp Y (ferromagnetic in r²SCAN, unlike the real metal; the moments lower that metal by about 40 meV per Y atom), fcc Rh and tetragonal In.", "Our list of phases has no other structure of this formula, so none was compared."], "values": {"formation_energy_eV_per_atom": -0.726, "energy_above_hull_meV_per_atom": 0, "cohesive_energy_eV_per_atom": 4.32, "band_gap_eV": 0.0, "states_at_fermi_level_per_eV_per_atom": 0.55, "unenhanced_sommerfeld_coefficient_mJ_per_K2_per_mol_of_atoms": 1.29, "density_g_per_cm3": 8.08, "volume_Å3_per_atom": 21.64, "magnetic_order": "none", "dimensions_of_bonding": 3, "is_polar": false, "nearest_neighbours_Å": {"Rh–In": 2.75, "Y–Rh": 2.88}, "neighbours": {"Y": "3 Rh (1 at 2.88 and 2 at 3.10 Å) and 10 In (4 at 3.30, 2 at 3.31 and 4 at 3.44 Å)", "Rh": "6 In (2 at 2.75 and 4 at 2.78 Å) and 3 Y (1 at 2.88 and 2 at 3.10 Å)", "In": "3 Rh (1 at 2.75 and 2 at 2.78 Å), 4 In (1 at 3.03, 1 at 3.11 and 2 at 3.17 Å) and 5 Y (2 at 3.30, 1 at 3.31 and 2 at 3.44 Å)"}, "lowest_mixture_of_other_formulas": [{"formula": "Y10Rh9In20", "space_group": "P4/nmm", "share_of_atoms": 0.929, "formation_energy_eV_per_atom": -0.721, "structure_is_by_analogy": true}, {"formula": "YRh4In3", "space_group": "P4/mmm", "share_of_atoms": 0.048, "formation_energy_eV_per_atom": -0.684, "structure_is_by_analogy": true}, {"formula": "YRh2In", "space_group": "Fm-3m", "share_of_atoms": 0.024, "formation_energy_eV_per_atom": -0.81, "structure_is_from": "the Materials Project"}], "energy_above_that_mixture_meV_per_atom": -5}, "structure": {"cell": {"a": 4.372, "b": 10.159, "c": 7.797}, "sites": [["Y", "4c", 0, 0.0682, 0.25], ["Rh", "4c", 0, 0.7849, 0.25], ["In", "8f", 0, 0.356, 0.0509]], "relaxed_in": "r²SCAN", "before_relaxation": {"source": "a calculated one from the Alexandria database", "space_group": "Cmcm", "cell": {"a": 4.343, "b": 10.132, "c": 8.025}, "sites": [["Y", "4c", 0, 0.0681, 0.25], ["Rh", "4c", 0, 0.7813, 0.25], ["In", "8f", 0, 0.3564, 0.0502]]}}, "notes_on_the_results": {"notes": ["The relaxed crystal is itself among the listed phases, one built by analogy with a form of GdRhIn₂.", "No lower state came from starting with parallel or opposed spins."]}, "run_times": {"relaxation_and_ground_state": ["The learned potential PET-MAD, first guess at the structure, which DFT may not use (8 atoms): 12 s on 4 vCPUs (Intel Xeon).", "r²SCAN single point, 8 runs (8 atoms): from 9 s (256 k-points, light settings) to 24 s (240 k-points, spin-polarised, light settings) on 4 vCPUs (AMD EPYC), summing to 2.2 min.", "r²SCAN single point, 4 runs (16 atoms, spin-polarised, light settings): from 14 s (120 k-points) to 20 s (128 k-points) on 16 vCPUs (AMD EPYC), summing to 66 s.", "r²SCAN relaxation (8 atoms, 240 k-points, 6 steps): 11 s on 16 vCPUs (AMD EPYC).", "r²SCAN single point with band energies (8 atoms, 320 k-points, bands at 244 k-points): 16 s on 16 vCPUs (AMD EPYC).", "Together these used 34 vCPU-minutes."]}}